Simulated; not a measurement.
{"formula": "Sr2ScO3F", "space_group": "P4/nmm", "property": "Seebeck coefficient against doping and temperature", "of": {"carriers": "electrons"}, "method": {"name": "Boltzmann equation at a constant relaxation time, on r²SCAN's bands with spin–orbit coupling", "program": "The DFT code and BoltzTraP2 26.3.1", "known_error": "In our only tests with gaps over 1 eV in r²SCAN, on three oxides and TiCoSb, whose gaps reach 2.2 eV, it fell short of all 14 measured coefficients, typically by a third. Our checks add no k-points between the lines that a note describes, so a value can occasionally be off by several times what they show, above all where many bands cross near an edge, as in a supercell."}, "notes": ["Each mass is that of one parabolic band with as many electrons and the same conductivity or Seebeck coefficient.", "The values without an axis are for grains of all orientations side by side.", "While one sign of carrier conducts, the coefficient depends on how the relaxation time changes with energy, and not on its length. The second set of values has scattering in proportion to the density of states, which in doped crystals missed measurements by more, nearly always falling short, and sometimes had the wrong sign.", "Doping only moves the Fermi level in the static crystal's bands, which is crude at 10²¹ per cm³. Phonon drag and polarons are left out, and whether the crystal can be so doped or so heated isn't calculated.", "The remaining notes are on the crystal's structure and ground state.", "The gap in r²SCAN is typically 20 to 30% too narrow, by our tests."], "caution": "Some of these results are doubtful; see the notes after them.", "values": {"net_doping_per_cm3": [1e+18, 1e+19, 1e+20, 1e+21], "seebeck_coefficient_microvolt_per_K": {"300 K": [-404, -213, -68, null], "600 K": [-492, -297, -121, null], "900 K": [-544, -347, -163, null]}, "seebeck_coefficient_with_scattering_by_density_of_states_microvolt_per_K": {"300 K": [-357, -170, -40, null], "600 K": [-443, -248, -79, null], "900 K": [-491, -294, -112, null]}, "seebeck_coefficient_by_axis_microvolt_per_K": {"a": {"300 K": [-404, -213, -69, null], "600 K": [-495, -300, -127, null], "900 K": [-552, -355, -173, null]}, "c": {"300 K": [-403, -212, -64, null], "600 K": [-484, -288, -104, null], "900 K": [-523, -325, -131, null]}}, "conductivity_over_relaxation_time_1e18_per_ohm_m_s": {"300 K": [0.055, 0.55, 5.1, null], "600 K": [0.052, 0.52, 4.8, null], "900 K": [0.048, 0.48, 4.5, null]}, "conductivity_over_relaxation_time_by_axis_1e18_per_ohm_m_s": {"a": {"300 K": [0.059, 0.59, 5.5, null], "600 K": [0.057, 0.56, 5.3, null], "900 K": [0.054, 0.53, 5.1, null]}, "c": {"300 K": [0.047, 0.47, 4.3, null], "600 K": [0.043, 0.43, 3.8, null], "900 K": [0.038, 0.37, 3.2, null]}}, "fermi_level_above_the_conduction_band_bottom_eV": {"300 K": [-0.06, 0.01, 0.15, null], "600 K": [-0.17, -0.04, 0.13, null], "900 K": [-0.3, -0.12, 0.1, null]}, "conductivity_mass_in_electron_masses": {"300 K": [0.51, 0.51, 0.55, null], "600 K": [0.54, 0.54, 0.58, null], "900 K": [0.58, 0.59, 0.63, null]}, "seebeck_mass_in_electron_masses": {"300 K": [0.5, 0.5, 0.5, null], "600 K": [0.5, 0.5, 0.49, null], "900 K": [0.49, 0.49, 0.49, null]}, "highest_power_factor_over_relaxation_time_1e10_W_per_m_K2_s": {"300 K": 2.9, "600 K": 7.3, "900 K": 16}, "doping_at_that_power_factor_per_cm3": {"300 K": 3e+19, "600 K": 7e+19, "900 K": 9e+20}, "seebeck_coefficient_at_that_power_factor_microvolt_per_K": {"300 K": -132, "600 K": -149, "900 K": -79}, "with_a_coefficient_of_at_least_100_microvolt_per_K": {"highest_power_factor_over_relaxation_time_1e10_W_per_m_K2_s": {"900 K": 12}, "doping_at_that_power_factor_per_cm3": {"900 K": 1e+20}, "seebeck_coefficient_at_that_power_factor_microvolt_per_K": {"900 K": -154}}, "gap_of_these_bands_eV": 4.29}, "structure": {"origin_choice": 2, "cell": {"a": 4.044, "c": 12.876}, "sites": [["Sr", "2c", 0.25, 0.25, 0.104], ["Sr", "2c", 0.25, 0.25, 0.378], ["Sc", "2c", 0.25, 0.25, 0.7626], ["O", "2c", 0.25, 0.25, 0.9175], ["O", "4f", 0.75, 0.25, 0.2613], ["F", "2c", 0.25, 0.25, 0.5691]], "relaxed_in": "r²SCAN", "starting_structure": "a calculated one, made by putting other elements into a structure from the Materials Project or the Crystallography Open Database and relaxing it with the learned potential PET-OMat"}, "ground_state": {"method": "r²SCAN", "program": "dft", "energy_above_hull_meV_per_atom": 18, "magnetic_order": "none"}, "notes_on_the_results": {"notes": ["The bands have a gap of 4.29 eV, against a gap of 4.29 eV without spin–orbit coupling.", "The sums count the calculated bands' states within 1.2 eV of the band edges, with BoltzTraP2's limit on the Fermi function's argument (fd._FD_XMAX) set to 60. For the second set, our script finds the mean squared velocity at each energy in bins of 0.005 meV, on up to eight randomly shifted k-meshes.", "BoltzTraP2 interpolated the bands from 189 k-points that symmetry leaves distinct, and misses further points near the edges by about 1 meV. The crystal's lattice planes lie up to 12.9 Å apart, so each k-point near a band edge was put on a line of 12 across the zone, at right angles to those planes. As a check, the sums were repeated with lines of half as many, and with a Fourier series that is smoother from one line to the next, each time with other random shifts. That changes the given tables of Seebeck coefficients and conductivities by 1% or less, with a coefficient's size taken as at least 86 μV/K and at most 500.", "A null Seebeck coefficient at one doping is where the Fermi level would lie over 0.5 eV beyond the gap, which wasn't calculated.", "The highest power factor is sought among the dopings of 10¹⁷ to 10²¹ per cm³ that give the coefficient the carriers' own sign, and leave the Fermi level within 0.5 eV of the gap. At 900 K it is still rising at one of those limits. At 900 K its coefficient is under 100 μV/K in size, so the carriers' own conduction of heat would leave a poor thermoelectric."]}, "run_times": {"this_property": ["r²SCAN+SOC single point with band energies, 3 runs (14 atoms, 50 k-points): from 6 s (bands at 5 k-points) to 36 s (bands at 78 k-points) on 16 vCPUs, summing to 55 s.", "r²SCAN+SOC single point with band energies (14 atoms, 50 k-points, bands at 114 k-points): 2.2 min on 4 vCPUs (Intel Xeon).", "BoltzTraP2, band interpolation and Boltzmann transport, 3 runs (14 atoms, 14 bands): from 22 s (117 irreducible k-points) to 23 s (189 irreducible k-points) on 4 vCPUs (AMD EPYC), summing to 68 s.", "Together these used 28 vCPU-minutes."]}}